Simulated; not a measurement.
{"material": "amorphous Zn₅₂In₃₃Si₁₅ oxide", "nominal_atomic_percent": {"In": 14.25, "O": 56.8, "Si": 6.48, "Zn": 22.46}, "how_its_cells_were_made": "The learned potential PET-MAD-S 1.6 cooled 6 melts of about 98 atoms (starting temperature 2800 to 3300 K) at 61 to 72 K/ps, with its pressure corrected to DFT's, to 45% of their starting temperature, and then to 300 K in a few ps. VASP, in r²SCAN+rVV10 without spin, then relaxed each glass's atoms and volume at 0 K. Springs kept the hot anions from pairing. So fast a quench leaves more disorder than a real glass has, and the composition may really crystallise or unmix.", "cell": "Number 5 of 6. One cell's values scatter about the glass's.", "atoms_in_the_cell": {"In": 14, "O": 57, "Si": 7, "Zn": 22}, "structure": {"method": "A learned potential's quench, last relaxed in r²SCAN+rVV10 by our DFT code.", "cubic_cell_side_angstrom": 10.742, "positions_angstrom": {"In": [[4.85, 8.77, 1.02], [1.27, 1.29, 3.7], [0.41, 8.88, 9.22], [10.29, 2.8, 9.63], [10.29, 6.03, 0.1], [8.06, 0.64, 8.65], [9.99, 7.56, 3.24], [2.65, 4.02, 9.8], [3.66, 3.37, 2.67], [2.82, 9.02, 3.62], [1.5, 8.91, 6.32], [5.91, 0.53, 2.89], [2.63, 3.81, 5.74], [7.88, 7.58, 8.3]], "O": [[1.94, 9.99, 8.18], [7.83, 1.78, 2.69], [9.32, 1.08, 10.32], [5.76, 7.18, 4.66], [10.02, 1.48, 7.86], [6.35, 1.69, 7.54], [1.32, 7.35, 10.61], [4.67, 2.93, 9.29], [10.17, 0.74, 2.21], [1.26, 2.45, 6.66], [5.6, 4.31, 3.48], [3.84, 10.67, 10.69], [3.37, 7.79, 5.59], [9.86, 8.92, 1.61], [2.02, 2.16, 1.87], [7.14, 4.6, 6.21], [1.04, 5.19, 5.86], [9.51, 3.47, 6.22], [8.38, 6.72, 0.99], [3.52, 7.48, 2.4], [8.16, 10.67, 6.56], [10.28, 9.28, 6.96], [0.54, 4.73, 9.26], [9.56, 7.64, 9.6], [5.13, 2.16, 1.75], [4.48, 3.4, 6.65], [0.4, 6.09, 2.11], [6.79, 1.54, 10.22], [2.22, 10.47, 5.08], [1.69, 2.17, 9.67], [7.6, 9.42, 9.35], [8.04, 8.03, 6.29], [10.31, 1.18, 5.1], [5.73, 1.45, 4.75], [10.05, 3.86, 0.72], [8.28, 3.55, 8.58], [1.0, 7.95, 4.38], [0.11, 3.29, 3.47], [3.48, 5.45, 8.63], [3.85, 1.0, 7.55], [9.08, 5.8, 7.46], [5.61, 7.49, 7.27], [1.31, 7.43, 7.81], [9.13, 9.4, 4.4], [1.44, 10.11, 2.49], [3.04, 2.23, 4.42], [6.87, 9.92, 1.45], [3.14, 5.01, 4.01], [4.22, 8.13, 9.8], [5.78, 6.81, 1.36], [4.4, 9.96, 2.71], [9.0, 6.04, 4.19], [5.1, 9.65, 5.76], [6.78, 6.31, 9.63], [2.76, 4.66, 1.06], [0.73, 10.31, 0.02], [6.92, 4.45, 0.66]], "Si": [[0.15, 10.17, 1.52], [5.0, 8.02, 5.86], [6.96, 6.08, 0.53], [8.42, 4.35, 7.17], [8.96, 9.34, 6.03], [4.86, 2.27, 7.79], [10.42, 2.09, 6.43]], "Zn": [[9.54, 2.67, 2.11], [4.98, 1.41, 10.69], [3.87, 0.69, 5.46], [1.87, 1.15, 8.01], [7.45, 6.41, 5.24], [2.07, 6.41, 4.68], [8.99, 0.49, 3.81], [10.26, 4.69, 4.64], [2.21, 0.9, 0.42], [2.19, 6.6, 1.43], [6.67, 3.37, 2.21], [6.38, 0.25, 6.14], [6.78, 3.41, 9.78], [3.69, 9.81, 8.97], [0.99, 4.08, 1.9], [8.3, 8.71, 0.34], [5.04, 6.51, 8.8], [4.89, 6.19, 3.2], [0.32, 5.8, 7.59], [5.91, 3.43, 5.21], [2.58, 7.03, 9.22], [7.94, 0.7, 0.82]]}}, "density": {"method": "The volume that VASP's r²SCAN+rVV10 gave after the learned potential's quench.", "known_error": "It was 4% from the measured density (root mean square) in 45 oxide glasses and dense films.", "g_per_cm3": 5.56}, "thermal_conductivity": {"method": "Calculated by the harmonic theory of Allen and Feldman, in r²SCAN+rVV10 without spin, by our plane-wave PAW DFT code. That relaxed the cell's atoms again at its volume, to 0.003 eV/Å, and found its force constants by perturbation theory, at 500 eV and Γ. They were interpolated to 4×4×4 wavevectors, with the long-ranged forces of the Born charges. A mode's diffusivity sums its couplings to the others by the heat flux, and we gave that sum's delta function a Gaussian's standard deviation of 1 meV, which is four spacings of the lower half of the modes. The modes have Bose–Einstein statistics, and the structure is frozen at every temperature. Anharmonicity, the long free paths of sound waves, any electrons' heat and a film's interfaces are left out.", "known_error": "It usually reads low, and it failed its check on films. For about 55 bulk oxide glasses at room temperature, it gave a median 0.8 of the measured value, and 0.65 to 1.1 for eight in ten. About a quarter of those were measured as diffusivities, which we multiplied by our own heat capacities. For 19 oxide and nitride films the median was 0.8 too, but that range was 0.5 to 1.6, and it predicted the changes between one laboratory's films no better than assuming none. In–Zn and In–Ga–Zn oxides read 0.45 to 0.75, and no oxide of Hf or Zr could be checked. Other temperatures are nearly unchecked, and the cold values can be much lower still, as Si₃N₄'s was at 100 K.", "at_300_k_w_per_m_k": 0.714, "along_x_y_and_z_at_300_k_w_per_m_k": [0.703, 0.742, 0.697], "by_temperature_w_per_m_k": {"100 K": 0.421, "150 K": 0.542, "200 K": 0.622, "250 K": 0.677, "300 K": 0.714, "400 K": 0.76, "500 K": 0.786, "600 K": 0.801}}, "dielectric_response": {"method": "Perturbation theory in r²SCAN+rVV10 by our DFT code, on a shifted 2×2×2 mesh, with the ions' part from the harmonic modes at Γ. One soft mode can dominate that part in a cell.", "known_error": "These weren't themselves checked against measurements. In 356 oxide cells both constants were a median 2% above those of a method in VASP, whose static constant erred by about 25% against measured oxides. That one was 1.6 to 1.8 times too high for five of nine films with much La or Zr, and only 0.4 to 0.6 of the four highest measured constants, those of Nb₂O₅, SrTa₂O₆, LaLuO₃ and a bismuth borate.", "electronic_dielectric_constant": 3.9, "static_dielectric_constant": 12.2, "mean_born_charges_e": {"In": 3.23, "O": -2.0, "Si": 3.24, "Zn": 2.1}}, "run_times": ["r²SCAN+rVV10 relaxation, perturbation theory with a field and Allen–Feldman sums in our DFT code (100 atoms): 705 s on 16 vCPUs (AMD EPYC)."]}